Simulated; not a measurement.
{"material": "ZrO2 with Dy on 12.5% of the cation sites and compensating vacancies on 3.12% of the O sites, stress-free", "series": ["ZrO2 with 4 X on cation sites and 2 anion vacancies, in a cell of 32 formula units, stress-free: the element X changes", "Fluorite oxides with 4 Dy on cation sites and 2 anion vacancies, in a cell of 32 formula units, stress-free: the host changes", "ZrO2 with 2n Dy on cation sites and n anion vacancies, in a cell of 32 formula units, stress-free: the number n changes"], "method": "Plane-wave PAW DFT in our DFT code, with static nuclei, in a neutral periodic cell of 32 formula units, Zr28Dy4O62. Structures were searched with the learned potential PET-MAD, which also proposed the steps, and relaxed on r²SCAN+rVV10's forces at the k-point (¼, ¼, ¼). Values in r²SCAN, PBEsol and LDA are each relaxed again in that functional, on its own lattice, and HSE06's are single points on the r²SCAN+rVV10 structures. Energies, gaps and charges are taken on four k-points that include Γ, after a search for lower electronic states, which also tries spin in the main method, and in the others if the gap is narrow. A gap is between the last filled and the first empty level there, a defect's included. The smooth cutoff is centred at 570 eV, or 510 eV in HSE06. The cell's edges are free and its angles held. The polar phase's long axis is a, its polar and spacer layers alternate along b, and its polar axis is c. Space groups are those of the pure oxides. The starting state was tested for a plateau by relaxing its atoms further, towards 0.001 eV/Å, and then its cell if they moved, and any fall of over 0.5 meV per formula unit was kept. The reversed states and any minimum on a route weren't tested so. The cations are in one fixed quasi-random arrangement. The 4f shell of Dy is held in the core. Coordinations are Hoppe's effective ones, with their weighted bond lengths. The dopants' and vacancies' sites aren't searched again in the reversed state, so it can differ in energy. Uniform reversal is a climbing elastic band on which the rows of anions along c are held in step, as is the ions' net shift along a and b. The atoms are otherwise free. A barrier is its top over the starting state. That top wasn't tested for a second unstable direction, so a lower way may lie beside it. The polarisation is half the charge that a reversal moves along c, by Berry phases. Those phases, and the images' and the reversed state's energies, are at (¼, ¼, ¼). The steepest slope is the field along c at which the band's own path would run downhill throughout. Nothing is relaxed in a field, so it only estimates the intrinsic coercive field. Real films switch by nuclei and moving walls, at lower fields.", "known_errors": ["The checks against measurements give mean differences, for r²SCAN+rVV10 unless another method is named. Our marks were set beforehand. A value's is in brackets, and changes between compositions or stresses have to be within 50% of their size, with 80% going the right way.", "The polarisation by the tetragonal route, against spontaneous ones inferred from Y-doped HfO2 films: 12% off on 3 values (mark 20%). This met our marks.", "That polarisation, against √3 times the remanent one of (111) HfO2 films with Ce, Y or Zr: 2.1 times as large on 5 values (mark 20%); the changes are 46% off; 2 of 2 go the right way. This missed our marks. A remanent value counts only the part of a film that is polar and switches.", "The steepest slope of a uniform reversal's energy against its polarisation, on the route where it's least, against the coercive fields along c of (111) HfO2 films with Ce, Y or Zr: 7.7 times as large on 5 values (mark 50%). This missed our marks. Films switch by nuclei and moving walls.", "Barriers have no measured values. Other dopants weren't checked, nor the effects of vacancies or strain.", "VASP's r²SCAN+rVV10 differs by 4% on 22 barriers (of 74 meV per formula unit on average).", "In undoped crystals, on 24 barriers (of 106 meV per formula unit on average), the differences from the RPA are 5% for r²SCAN+rVV10, 7% for r²SCAN, 5% for PBEsol, 9% for LDA and 12% for HSE06.", "The free path is searched twice, the second time harder, and the lower sound one is kept. ", "Our DFT code warns that the Berry phases' mesh is coarse, but 2×2×4 k-points changed 15 polarisations by 0.3% at most.", "Another quasi-random arrangement of the dopants changed 48 uniform barriers by 11% on average, and 37 meV per formula unit at most."], "doubts": ["Some of these results are doubtful; see the notes after them."], "starting_state": {"r²SCAN+rVV10": {"a_b_c_A": [5.287, 5.104, 5.156], "volume_per_cation_site_A3": 34.78, "by_element": {"Dy": {"coordination": 6.8, "bond_A": 2.307, "bader_charge_e": 2.21}, "Zr": {"coordination": 6.5, "bond_A": 2.137, "bader_charge_e": 2.68}, "O": {"coordination": 3.3, "bond_A": 2.149, "bader_charge_e": -1.35}}, "mean_anion_shifts_from_fluorite_A": {"tetragonal_along_a": 0.314, "polar_along_c": 0.244, "antipolar_along_c": 0.235}}, "gap_eV": {"r²SCAN+rVV10": 3.88, "HSE06": 4.97}}, "uniform_reversal": {"by the tetragonal structure": {"motion": "The threefold oxygens go back through their fluorite sites, and the same layers end polar.", "no_band_to_a_reversed_state": "In r²SCAN+rVV10 the reversed state relaxed to a structure nearer to the tetragonal phase. It ended 0.21 Å rms from the pure tetragonal phase, with 0 atoms over 0.7 Å from its sites, and 12% of the way to the monoclinic phase.", "barrier_to_the_tetragonal_phase_meV_per_formula_unit": {"r²SCAN+rVV10": 5.4, "HSE06": 7.0}, "r²SCAN+rVV10": {"tetragonal_minimum": "yes", "anions'_mean_travel_against_the_cations_A": 0.222, "effective_charge_of_an_anion_over_that_travel_e": -1.99, "images": {"charge_switched_uC_per_cm2": [0.0, 5.1, 11.1, 17.1, 24.5, 32.6, 39.4], "energy_meV_per_formula_unit": [0.0, 2.5, 5.3, 2.1, -9.8, -25.4, -32.2], "largest_force_left_eV_per_A": 0.03}}, "top": {"r²SCAN+rVV10": {"a_b_c_A": [5.254, 5.118, 5.156], "volume_per_cation_site_A3": 34.66, "by_element": {"Dy": {"coordination": 7.0, "bond_A": 2.314, "bader_charge_e": 2.21}, "Zr": {"coordination": 6.4, "bond_A": 2.136, "bader_charge_e": 2.68}, "O": {"coordination": 3.3, "bond_A": 2.15, "bader_charge_e": -1.35}}, "mean_anion_shifts_from_fluorite_A": {"tetragonal_along_a": 0.274, "polar_along_c": 0.173, "antipolar_along_c": 0.15}}, "gap_eV": {"r²SCAN+rVV10": 4.07, "HSE06": 5.17}}}, "with the layers changing roles": {"motion": "The spacer layers turn polar as the polar ones turn into spacers. Halfway is the Pbcn structure, or the tetragonal one where the antipolar shift vanishes.", "no_band_to_a_reversed_state": "In r²SCAN+rVV10 the reversed state relaxed to a structure nearer to the tetragonal phase. It ended 0.21 Å rms from the pure tetragonal phase, with 0 atoms over 0.7 Å from its sites, and 12% of the way to the monoclinic phase."}, "across the cation planes": {"motion": "The threefold oxygens go on through a plane of cations, by the Pbcm structure. That moves charge the opposite way to the other two routes.", "no_band_to_a_reversed_state": "In r²SCAN+rVV10 the reversed state relaxed to a structure nearer to the tetragonal phase. It ended 0.18 Å rms from the pure tetragonal phase, with 0 atoms over 0.7 Å from its sites, and 13% of the way to the monoclinic phase."}}, "notes_on_the_results": {"doubts": ["Of two searches for the stress-free polar phase, before any neutral vacancy was added, the less distorted cell was kept, which lay 15% of the way to another phase or variant. The other, at 28%, was 19 meV per formula unit lower in r²SCAN+rVV10."]}, "run_times": ["tighter r²SCAN+rVV10 relaxations of the phases in our DFT code, 12 runs (94 atoms): 50 to 248 s each on 8 vCPUs (AMD EPYC, Intel Xeon).", "one route's r²SCAN+rVV10 relaxations and elastic bands in our DFT code, with starts and steps from PET-MAD, 3 runs (94 atoms): 451 to 1,221 s each on 8 vCPUs (AMD EPYC).", "r²SCAN+rVV10 single points in our DFT code, with a search for lower electronic states and Bader charges (94 atoms): 518 s on 16 vCPUs (AMD EPYC).", "the phases, bands and saddle relaxed again in r²SCAN, in our DFT code, with steps from PET-MAD (94 atoms): 240 s on 8 vCPUs (AMD EPYC).", "tighter r²SCAN relaxations of the phases in our DFT code (94 atoms): 163 s on 8 vCPUs (AMD EPYC).", "r²SCAN single points in our DFT code, with a search for lower electronic states (94 atoms): 378 s on 16 vCPUs (Intel Xeon).", "the phases, bands and saddle relaxed again in PBEsol, in our DFT code, with steps from PET-MAD (94 atoms): 172 s on 8 vCPUs (AMD EPYC).", "tighter PBEsol relaxations of the phases in our DFT code (94 atoms): 305 s on 8 vCPUs (Intel Xeon).", "PBEsol single points in our DFT code, with a search for lower electronic states (94 atoms): 104 s on 16 vCPUs (AMD EPYC).", "the phases, bands and saddle relaxed again in LDA, in our DFT code, with steps from PET-MAD (94 atoms): 227 s on 8 vCPUs (AMD EPYC).", "tighter LDA relaxations of the phases in our DFT code (94 atoms): 152 s on 8 vCPUs (Intel Xeon).", "LDA single points in our DFT code, with a search for lower electronic states (94 atoms): 111 s on 16 vCPUs (AMD EPYC).", "HSE06 single points in our DFT code, with a search for lower electronic states (94 atoms): 48 s on one H200.", "r²SCAN+rVV10 single points in our DFT code, with a search for lower electronic states and Berry phases (94 atoms): 214 s on 16 vCPUs (AMD EPYC).", "r²SCAN+rVV10 single points in our DFT code, with a search for lower electronic states, 2 runs (94 atoms): 115 s each on 16 vCPUs (AMD EPYC)."]}